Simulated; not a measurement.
{"subject": "a clean grain boundary", "material": "Mo (bcc)", "boundary": "Σ89 (13 3 0)[001] symmetric tilt boundary", "method": "Plane-wave PAW DFT in our DFT code, at 0 K, without vibrations or spin–orbit coupling. The cell is a periodic bicrystal of 146 atoms, with two equivalent boundaries about 17 Å apart. r²SCAN relaxed its atoms (to 0.01 eV/Å, from a shaken start in place of the program's test for saddles) and its third vector, with the other two held at r²SCAN's bulk lattice. The boundary's energy is the bicrystal's excess over the perfect crystal, on the same k-points in the plane. The work of separation is the energy to part one boundary into two faces in the same repeat, so it has no plastic work and no larger reconstruction. The faces are as the cut leaves them, and may keep part of the boundary. r²SCAN relaxed the faces on a coarser mesh, and their energy is on the bicrystal's. The values in PBEsol and RPBE are single points on r²SCAN's structures, scaled evenly to each method's own bulk volume. The bicrystal's mesh has 50 k-points, a Gaussian smearing of 0.15 eV is extrapolated to none, and the smooth cutoff's middle is 450 eV in r²SCAN, 450 eV in PBEsol and 450 eV in RPBE. The search for lower electronic states was on for these energies.", "search": "Potentials only proposed the structures. 1,168 trials, many with annealing, varied the grains' slide and the boundary's number of atoms, in one coincidence cell alone. Most ran on the learned potential NEP89, and the learned potential PET-MAD ranked the best. The first two searches, which were independent, ended on the same energy. r²SCAN relaxed 3 candidates, and this is the lowest that ended soundly, or the simplest within 0.003 J/m² plus 0.7% of it. The cut is the weakest that the potential found among 89 flat and wavy ones, with the two weakest compared in r²SCAN.", "lab_check": "This sort missed its lab check, of clean boundaries in metals. The median of three of our higher-energy boundaries stood for a polycrystal. The energies were measured hot, and ours are at 0 K. Works of separation are unchecked.", "our_tests": "These are of samples from all our crystals. Of 62 boundaries searched again, about three times as long and from other seeds, 4 fell by 3 to 5% in energy and no other by over 1%. In 30, grains 1.7 times as thick changed the energy by 1.3% on average (at most 6.5%), and the excess volume by 0.03 Å (10% of its mean). Relaxing 13 again, with no symmetry and the program's own tolerances and test for saddles, left 12 within 0.5%, while one grain of the other transformed. On six, VASP's r²SCAN was within 3% of our DFT code's in the work of separation, and in the energy within 4%, or 0.003 J/m² for a twin of 0.02.", "geometry": {"relation": "The upper grain is the lower one turned by 180° about the boundary's normal.", "disorientation_deg": 26.0, "lower_grain's_directions": {"x": "[001]", "y": "[3 -13 0]"}, "r²SCAN_lattice_constants_A": [3.151, 3.151, 3.151], "in_series": ["symmetric tilt about [001], at 26.0° (the tilt angle, which is 0° on (100))"]}, "boundary_energy_J_m2": {"r²SCAN": 2.108, "PBEsol": 2.057, "RPBE": 1.887}, "work_of_separation_J_m2": {"r²SCAN": 4.71, "PBEsol": 4.98, "RPBE": 4.04}, "agreement": "The methods agree on the sign of the boundary's energy, and span 10% of r²SCAN's value. The methods agree on the sign of the work of separation, and span 20% of r²SCAN's value.", "r²SCAN_plain_faces": {"about": "r²SCAN relaxed the perfect crystal's slab, 14 Å thick or more and in its smallest repeat, at the flat cut on this plane that the potential found weakest. Where the grains' planes differ, it's the mean of their two slabs. The work to those faces is the work of that cleaving less the boundary's energy.", "work_of_cleaving_the_perfect_crystal_J_m2": 6.85, "work_of_separation_to_those_faces_J_m2": 4.74}, "r²SCAN_form": {"about": "A bond joins atoms within 3.8 Å. An atom is disturbed if its nearest shells, of twelve or more atoms, lie, as a root mean square, over a tenth of the shortest bond from their places in either grain. A hole's radius is the distance from its middle to the nearest nucleus. Counts are for one boundary.", "excess_volume_A3_per_A2": 0.24, "repeat_in_coincidence_cells": 1, "repeat's_area_A2": 66.2, "the_boundary's_plane_is": "no mirror or glide plane", "disturbed_atoms_per_nm2": 30.2, "net_bonds_missing_per_nm2": 13.6, "bonds_cut_in_separation_per_nm2": 52.9, "shortest_distances_A": {"bicrystal": {"Mo–Mo": 2.51}, "bulk": {"Mo–Mo": 2.73}}, "roomiest_hole's_radius_A": {"bicrystal": 2.31, "bulk": 1.76}}, "r²SCAN_sites": {"about": "The 12 most disturbed of the boundary's unlike sites, and then the bulk's.", "columns": ["element", "height_over_the_boundary_A", "in_each_repeat", "bonds", "shortest_bond_A", "mean_bond_A", "voronoi_volume_A3", "bader_charge_e"], "rows": [["Mo", 0.76, 1, 15, 2.83, 3.1, 19.1, 0.1], ["Mo", 0.57, 1, 12, 2.54, 2.87, 15.7, -0.11], ["Mo", 0.82, 1, 13, 2.59, 2.84, 15.0, -0.03], ["Mo", -0.49, 1, 12, 2.58, 2.87, 16.0, -0.06], ["Mo", -0.45, 1, 12, 2.51, 2.86, 15.8, -0.07], ["Mo", 2.06, 1, 12, 2.51, 2.86, 16.1, -0.03], ["Mo", 2.08, 1, 12, 2.58, 2.87, 16.5, 0.01], ["Mo", 0.82, 1, 15, 2.74, 3.06, 18.3, 0.08], ["Mo", -1.96, 1, 12, 2.54, 2.87, 16.6, 0.01], ["Mo", 0.84, 1, 13, 2.69, 2.86, 15.5, -0.03], ["Mo", -0.76, 1, 13, 2.64, 2.85, 15.3, -0.02], ["Mo", -0.74, 1, 15, 2.71, 3.08, 18.4, 0.07], ["Mo", "bulk", null, 14, 2.73, 2.91, 15.6, 0.0]]}, "r²SCAN_other_forms": [{"repeat_in_coincidence_cells": 1, "boundary_energy_J_m2": 2.114, "excess_volume_A3_per_A2": 0.23}, {"repeat_in_coincidence_cells": 1, "boundary_energy_J_m2": 2.217, "excess_volume_A3_per_A2": 0.24}], "r²SCAN_structure": {"about": "The relaxed bicrystal, in Cartesian Å. One boundary lies at z = 17.47, and the other at about 0.", "cell": [[3.151, 0.0, 0.0], [1.575, 21.018, 0.0], [0.0, 0.0, 34.95]], "atoms": ["Mo 2.36 8.66 0.57", "Mo 2.36 18.32 0.76", "Mo 0.79 0.46 0.82", "Mo 2.36 5.41 0.82", "Mo 3.94 13.50 0.84", "Mo 3.94 10.53 1.43", "Mo 2.36 2.38 2.06", "Mo 2.36 15.42 2.08", "Mo 0.79 7.31 2.27", "Mo 3.94 20.20 2.44", "Mo 2.36 12.30 2.66", "Mo 0.79 4.30 2.93", "Mo 3.94 17.26 3.06", "Mo 2.36 9.24 3.44", "Mo 0.79 1.15 3.77", "Mo 3.94 14.18 3.88", "Mo 2.36 6.15 4.10", "Mo 2.36 19.09 4.29", "Mo 3.94 11.10 4.56", "Mo 2.36 3.10 4.92", "Mo 2.36 16.06 5.05", "Mo 0.79 8.03 5.31", "Mo 3.94 20.99 5.54", "Mo 2.36 12.98 5.74", "Mo 0.79 4.97 6.03", "Mo 3.94 17.93 6.18", "Mo 2.36 9.91 6.48", "Mo 0.79 1.89 6.76", "Mo 3.94 14.86 6.92", "Mo 2.36 6.85 7.21", "Mo 2.36 19.83 7.40", "Mo 3.94 11.79 7.64", "Mo 2.36 3.80 7.95", "Mo 2.36 16.76 8.08", "Mo 0.79 8.73 8.39", "Mo 2.36 0.71 8.61", "Mo 2.36 13.68 8.80", "Mo 0.79 5.68 9.12", "Mo 3.94 18.65 9.26", "Mo 2.36 10.61 9.55", "Mo 0.79 2.62 9.83", "Mo 3.94 15.57 9.96", "Mo 2.36 7.56 10.31", "Mo 2.36 20.56 10.47", "Mo 3.94 12.50 10.70", "Mo 2.36 4.50 11.02", "Mo 2.36 17.47 11.13", "Mo 0.79 9.44 11.49", "Mo 2.36 1.44 11.70", "Mo 2.36 14.40 11.85", "Mo 0.79 6.39 12.22", "Mo 3.94 19.37 12.31", "Mo 2.36 11.31 12.59", "Mo 0.79 3.32 12.94", "Mo 3.94 16.29 13.02", "Mo 2.36 8.27 13.43", "Mo 0.79 0.25 13.55", "Mo 3.94 13.22 13.71", "Mo 2.36 5.19 14.07", "Mo 2.36 18.16 14.14", "Mo 0.79 10.13 14.59", "Mo 2.36 2.12 14.83", "Mo 2.36 15.12 14.90", "Mo 0.79 7.11 15.27", "Mo 3.94 20.07 15.32", "Mo 2.36 12.03 15.52", "Mo 0.79 3.93 16.07", "Mo 3.94 16.92 16.12", "Mo 0.79 0.92 16.68", "Mo 3.94 14.01 16.72", "Mo 2.36 9.06 16.73", "Mo 2.36 5.80 16.99", "Mo 2.36 18.75 17.03", "Mo 2.36 12.35 18.04", "Mo 2.36 2.70 18.23", "Mo 3.94 20.56 18.29", "Mo 2.36 15.61 18.29", "Mo 0.79 7.52 18.32", "Mo 0.79 10.49 18.91", "Mo 2.36 18.64 19.53", "Mo 2.36 5.60 19.56", "Mo 3.94 13.70 19.75", "Mo 0.79 0.82 19.91", "Mo 2.36 8.71 20.14", "Mo 3.94 16.72 20.40", "Mo 0.79 3.76 20.53", "Mo 2.36 11.78 20.92", "Mo 3.94 19.87 21.24", "Mo 0.79 6.84 21.36", "Mo 2.36 14.87 21.57", "Mo 2.36 1.93 21.77", "Mo 0.79 9.91 22.03", "Mo 2.36 17.92 22.40", "Mo 2.36 4.96 22.52", "Mo 3.94 12.99 22.78", "Mo 0.79 0.03 23.01", "Mo 2.36 8.04 23.21", "Mo 3.94 16.05 23.50", "Mo 0.79 3.09 23.66", "Mo 2.36 11.10 23.95", "Mo 3.94 19.12 24.24", "Mo 0.79 6.16 24.39", "Mo 2.36 14.17 24.68", "Mo 2.36 1.19 24.87", "Mo 0.79 9.22 25.11", "Mo 2.36 17.22 25.42", "Mo 2.36 4.26 25.56", "Mo 3.94 12.29 25.87", "Mo 2.36 20.30 26.09", "Mo 2.36 7.34 26.28", "Mo 3.94 15.34 26.60", "Mo 0.79 2.37 26.74", "Mo 2.36 10.41 27.02", "Mo 3.94 18.40 27.30", "Mo 0.79 5.45 27.44", "Mo 2.36 13.46 27.79", "Mo 2.36 0.46 27.95", "Mo 0.79 8.52 28.17", "Mo 2.36 16.52 28.50", "Mo 2.36 3.55 28.60", "Mo 3.94 11.58 28.96", "Mo 2.36 19.58 29.17", "Mo 2.36 6.62 29.33", "Mo 3.94 14.63 29.69", "Mo 0.79 1.65 29.79", "Mo 2.36 9.71 30.06", "Mo 3.94 17.70 30.41", "Mo 0.79 4.73 30.49", "Mo 2.36 12.75 30.91", "Mo 3.94 20.77 31.03", "Mo 0.79 7.80 31.19", "Mo 2.36 15.83 31.55", "Mo 2.36 2.86 31.62", "Mo 3.94 10.89 32.07", "Mo 2.36 18.90 32.30", "Mo 2.36 5.90 32.37", "Mo 3.94 13.91 32.75", "Mo 0.79 0.95 32.79", "Mo 2.36 8.99 32.99", "Mo 3.94 17.09 33.55", "Mo 0.79 4.10 33.59", "Mo 3.94 20.09 34.15", "Mo 0.79 7.01 34.19", "Mo 2.36 11.96 34.20", "Mo 2.36 15.22 34.46", "Mo 2.36 2.27 34.50"]}, "run_times": ["search for the boundary's low forms, on the learned potential NEP89 (in LAMMPS) and the learned potential PET-MAD, 2 runs: 514 to 599 s each on 16 vCPUs (AMD EPYC).", "r²SCAN relaxation of the bulk, in our DFT code (1 atoms): 12 s on 16 vCPUs (AMD EPYC).", "r²SCAN relaxation of one form of the boundary, with single points of it and of the perfect crystal, in our DFT code, 3 runs (140 to 146 atoms): 333 to 812 s each on 32 vCPUs (AMD EPYC, Intel Xeon).", "r²SCAN single points of the bicrystal and the perfect crystal, in our DFT code, 3 runs (140 to 146 atoms): 114 to 147 s each on one H100.", "search for the weakest cut, on the learned potential PET-MAD (146 atoms): 92 s on 16 vCPUs (Intel Xeon).", "r²SCAN relaxation and single point of the cleaved cell, in our DFT code, 2 runs (146 atoms): 3,279 to 4,217 s each on 32 vCPUs (AMD EPYC, Intel Xeon).", "PBEsol relaxation of the bulk, in our DFT code (1 atoms): 13 s on 16 vCPUs (AMD EPYC).", "PBEsol single points of the bicrystal and the perfect crystal, in our DFT code (146 atoms): 65 s on one H100.", "PBEsol single point of the cleaved cell, in our DFT code (146 atoms): 1,638 s on 32 vCPUs (AMD EPYC).", "RPBE relaxation of the bulk, in our DFT code (1 atoms): 13 s on 16 vCPUs (AMD EPYC).", "RPBE single points of the bicrystal and the perfect crystal, in our DFT code (146 atoms): 59 s on one H100.", "RPBE single point of the cleaved cell, in our DFT code (146 atoms): 3,754 s on 32 vCPUs (AMD EPYC 9755).", "search for the perfect crystal's weakest flat cut, on the learned potential PET-MAD (60 atoms): 29 s on 8 vCPUs (AMD EPYC).", "r²SCAN relaxation and single point of the cleaved cell, in our DFT code (60 atoms): 947 s on 16 vCPUs (AMD EPYC)."]}